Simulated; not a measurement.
{"formula": "Ta2Se", "space_group": "P4/nmm", "property": "core-level shift in X-ray photoemission", "of": {"line": "Ta 4f", "reference": "tantalum, in space group 229"}, "method": {"name": "r²SCAN without spin–orbit coupling, with a core electron lifted to the Fermi level on one atom in a supercell of 48 atoms, and the valence electrons relaxed (ΔSCF). Our own script subtracts the reference crystal's result", "program": "VASP 6.6.1", "known_error": "In our tests on 43 lines of metals it missed the measured shifts by 0.3 eV on average, and Pd's and Pt's in intermetallics were about 0.6 too high."}, "notes": ["The sites of Ta are numbered as the structure lists them, and a value without a site is the mean over its atoms.", "A positive shift is a higher binding energy than the reference's. The initial-state part is from the level's depth in the ground state, and the screening part is positive where the hole is screened less well than in the reference. Satellites, vibrations and surfaces are left out.", "The level's depth is from the crystal's own cell, and the screening part from two runs of the supercell with the same settings, with the hole and without. There the hole's atom is a species of its own, and the others may have softer PAW files.", "The reference was calculated at its measured structure."], "caution": "The crystal's structure or ground state is in some doubt; see the notes after the results.", "values": {"binding_energy_from_the_fermi_level_eV": 22.66, "binding_energy_shift_eV": 1.06, "initial_state_part_eV": 1.04, "screening_part_eV": 0.01, "binding_energy_from_the_fermi_level_by_site_eV": {"Ta1": 22.27, "Ta2": 23.05}, "binding_energy_shift_by_site_eV": {"Ta1": 0.67, "Ta2": 1.45}, "initial_state_part_by_site_eV": {"Ta1": 0.51, "Ta2": 1.58}, "screening_part_by_site_eV": {"Ta1": 0.16, "Ta2": -0.13}, "counted_from": "the Fermi level", "reference_counted_from": "the Fermi level"}, "structure": {"origin_choice": 2, "cell": {"a": 3.367, "c": 9.983}, "sites": [["Ta", "2c", 0.25, 0.25, 0.0763], ["Ta", "2c", 0.25, 0.25, 0.7605], ["Se", "2c", 0.25, 0.25, 0.3606]], "relaxed_in": "r²SCAN+rVV10", "starting_structure": "a measured one from the Crystallography Open Database"}, "ground_state": {"method": "r²SCAN+rVV10", "program": "our DFT code", "energy_above_hull_meV_per_atom": 0, "magnetic_order": "none"}, "notes_on_the_results": {"notes": ["The remaining notes are on the crystal's structure and ground state.", "Learned potentials relaxed some other structures of this formula and put them higher, and DFT didn't calculate them, so one may still be lower."]}, "run_times": {"this_property": ["VASP, r²SCAN ground state with its core levels, 2 runs: 19 s (1 atom, 23×23×23 k-mesh) and 37 s (6 atoms, 768 k-points) on 16 vCPUs (AMD EPYC).", "VASP, r²SCAN ΔSCF core-level binding energy from a ground state and a core-hole run, 3 runs: from 5.0 min (27 atoms, 4×4×4 k-mesh) to 8.6 min (48 atoms, 36 k-points) on 16 vCPUs, summing to 21 min.", "Together these used 5.9 vCPU-hours.", "Its runs, timed or not, include those on its reference."]}}